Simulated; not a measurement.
{"formula": "HfZrO4", "space_group": "I4_1md", "property": "elastic stiffness", "method": {"name": "r²SCAN, from the stresses under strains of about 1% with the atoms relaxed, at 0 K", "program": "dft", "known_error": "In our tests of r²SCAN on semiconductors and insulators without moments, the bulk modulus was typically 6% from the measured one (167 crystals), and the shear modulus 4%, mostly too high (57)."}, "notes": ["The constants are the independent ones, in Voigt's notation, with x along a and y in the plane of a and b.", "The first three moduli are a polycrystal's, as Hill's means of Reuss's and Voigt's bounds, and they give the sound speeds and the Debye temperature. The hydrostatic bulk modulus is a single crystal's, in the limit of zero pressure. The minimum conductivity is Cahill's estimate of what vibrations alone would carry in the same solid fully disordered, at high temperature, and isn't the crystal's.", "An elastically stable crystal can still have unstable vibrations.", "The values leave out spin–orbit coupling.", "The remaining notes are on the crystal's structure and ground state.", "The gap in r²SCAN is typically 20 to 30% too narrow, by our tests."], "caution": "Some of these results are doubtful; see the notes after them.", "values": {"bulk_modulus_GPa": 194, "shear_modulus_GPa": 67.0, "young_modulus_GPa": 180, "poisson_ratio": 0.35, "elastically_stable": true, "elastic_constants_GPa": {"C11": 384, "C12": 237, "C13": 66.4, "C33": 306, "C44": 22.1, "C66": 177}, "density_g_per_cm3": 8.25, "hydrostatic_bulk_modulus_GPa": 187, "bulk_modulus_bounds_GPa": [187, 202], "shear_modulus_bounds_GPa": [42.8, 91.1], "universal_anisotropy_index": 5.7, "bulk_over_shear_modulus": 2.9, "young_moduli_along_x_y_z_GPa": [235, 235, 291], "linear_compressibilities_along_x_y_z_per_TPa": [1.32, 1.32, 2.7], "longitudinal_sound_speed_km_per_s": 5.86, "transverse_sound_speed_km_per_s": 2.85, "mean_sound_speed_km_per_s": 3.2, "debye_temperature_K": 426, "minimum_lattice_thermal_conductivity_W_per_m_K": 1.3}, "structure": {"cell": {"a": 7.178, "c": 10.43}, "sites": [["Hf", "8b", 0, 0.2502, 0], ["Zr", "8b", 0, 0.2498, 0.499], ["O", "4a", 0, 0, 0.0969], ["O", "4a", 0, 0, 0.3484], ["O", "4a", 0, 0, 0.5986], ["O", "4a", 0, 0, 0.8471], ["O", "16c", 0.2482, 0.2511, 0.1512]], "relaxed_in": "r²SCAN", "starting_structure": "a calculated one from the Materials Project"}, "ground_state": {"method": "r²SCAN", "program": "dft", "energy_above_hull_meV_per_atom": 37, "magnetic_order": "none"}, "notes_on_the_results": {"notes": ["The crystal is so anisotropic that its polycrystal's shear modulus, and what follows from that, is only a rough guide.", "The remaining notes are on the crystal's structure and ground state.", "The crystal's relaxation began in space group Cm with 24 atoms in the primitive cell, and ended within 0.03 Å of the higher symmetry of space group I4_1md."]}, "run_times": {"this_property": ["r²SCAN relaxation in a fixed cell for the elastic constants, 9 runs (24 atoms, 72 k-points): from 17 s (1 step) to 2.0 min (5 steps) on 16 vCPUs, summing to 8.8 min."]}}